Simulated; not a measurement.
{"formula": "KNbO(P2O7)", "space_group": "P2_1/c", "property": "electric field gradients and quadrupole couplings", "method": {"name": "r²SCAN", "program": "dft", "known_error": "In our tests on 74 crystals, 83 quadrupole couplings of various elements lay typically 10% from the measured ones, and within 25% four times in five, though small ones can be far off."}, "notes": ["The gradients are for atoms at rest. Vzz is the tensor's principal value of largest size. A coupling is the size of eQVzz/h, for the isotope's tabulated quadrupole moment Q (Stone, IAEA, INDC(NDS)-0833, 2021). A site's number counts its element's sites in the structure's order.", "The remaining notes are on the crystal's structure and ground state.", "A real form can lie above another if it is made at high pressure or temperature. DFT can also misrank two forms, as r²SCAN puts rutile above anatase, and hcp Co above bcc.", "In a wide-gap oxide of Ti, V, Nb, Ta, Mo or W, the gap in r²SCAN is typically 0 to 15% below the measured edge of absorption, by our tests."], "caution": "Some of these results are doubtful; see the notes after them.", "values": {"sites": {"K": {"Vzz_1e21_V_per_m2": 1.93, "asymmetry": 0.7, "isotope": "39K", "quadrupole_coupling_size_MHz": 2.81, "highest_NQR_line_MHz": 1.52}, "Nb": {"Vzz_1e21_V_per_m2": -6.65, "asymmetry": 0.16, "Vzz_axis": "towards a neighbouring O", "isotope": "93Nb", "quadrupole_coupling_size_MHz": 51.5, "highest_NQR_line_MHz": 8.56}, "P1": {"Vzz_1e21_V_per_m2": -5.72, "asymmetry": 0.9}, "P2": {"Vzz_1e21_V_per_m2": 4.56, "asymmetry": 0.85}, "O1": {"Vzz_1e21_V_per_m2": 13.1, "asymmetry": 0.44, "isotope": "17O", "quadrupole_coupling_size_MHz": 8.13, "highest_NQR_line_MHz": 2.35}, "O2": {"Vzz_1e21_V_per_m2": 9.63, "asymmetry": 0.12, "isotope": "17O", "quadrupole_coupling_size_MHz": 5.96, "highest_NQR_line_MHz": 1.78}, "O3": {"Vzz_1e21_V_per_m2": 7.42, "asymmetry": 0.05, "isotope": "17O", "quadrupole_coupling_size_MHz": 4.6, "highest_NQR_line_MHz": 1.38}, "O4": {"Vzz_1e21_V_per_m2": 9.82, "asymmetry": 0.26, "isotope": "17O", "quadrupole_coupling_size_MHz": 6.08, "highest_NQR_line_MHz": 1.8}, "O5": {"Vzz_1e21_V_per_m2": 9.78, "asymmetry": 0.14, "isotope": "17O", "quadrupole_coupling_size_MHz": 6.05, "highest_NQR_line_MHz": 1.81}, "O6": {"Vzz_1e21_V_per_m2": 9.17, "asymmetry": 0.06, "isotope": "17O", "quadrupole_coupling_size_MHz": 5.68, "highest_NQR_line_MHz": 1.7}, "O7": {"Vzz_1e21_V_per_m2": 9.82, "asymmetry": 0.26, "isotope": "17O", "quadrupole_coupling_size_MHz": 6.08, "highest_NQR_line_MHz": 1.8}, "O8": {"Vzz_1e21_V_per_m2": -4.93, "asymmetry": 0.12, "isotope": "17O", "quadrupole_coupling_size_MHz": 3.05, "highest_NQR_line_MHz": 0.913}}}, "structure": {"cell": {"a": 5.174, "b": 11.831, "c": 12.78, "beta": 113.04}, "sites": [["K", "4e", 0.1742, 0.1351, 0.4447], ["Nb", "4e", 0.4124, 0.1229, 0.1701], ["P", "4e", 0.1086, 0.6898, 0.8506], ["P", "4e", 0.1131, 0.0626, 0.8637], ["O", "4e", 0.0611, 0.1724, 0.7848], ["O", "4e", 0.0636, 0.2186, 0.1203], ["O", "4e", 0.1344, 0.5835, 0.9145], ["O", "4e", 0.177, 0.517, 0.6543], ["O", "4e", 0.2622, 0.5239, 0.3179], ["O", "4e", 0.2805, 0.1046, 0.9806], ["O", "4e", 0.3903, 0.7411, 0.8622], ["O", "4e", 0.4833, 0.6443, 0.186]], "relaxed_in": "r²SCAN", "starting_structure": "a measured one from the Crystallography Open Database"}, "ground_state": {"method": "r²SCAN", "program": "dft", "energy_above_hull_meV_per_atom": 8, "magnetic_order": "none"}, "notes_on_the_results": {"notes": ["By Löwdin's projections, Nb's d orbitals hold 2.99 electrons, and dxy + dx²−y² − (dxz + dyz)/2 − dz² is −0.33, with z along the axis of Vzz. These counts move charge from anions to cations, so they compare only between sites with like neighbours, and to about 0.03 electron. A positive imbalance makes Vzz more positive, but uneven p orbitals, which aren't counted, often outweigh it.", "Where the asymmetry is near 1, Vzz's sign and axis say little.", "The remaining notes are on the crystal's structure and ground state.", "The crystal lies 8 meV per atom above another structure of this formula, one from OQMD in space group C2/m."]}, "run_times": {"this_property": ["r²SCAN single point with electric field gradients (48 atoms, 72 k-points): 24 s on 16 vCPUs (AMD EPYC).", "r²SCAN single point (48 atoms, 72 k-points): 48 s on 16 vCPUs (AMD EPYC).", "Together these used 19 vCPU-minutes."]}}